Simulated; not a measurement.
{"formula": "InSbO4", "space_group": "P2_1/c", "property": "point defect", "of": {"defect": "Cl on O's site", "site": ["O", "4e", 0.1712, 0.1714, 0.3686]}, "method": {"name": "HSE06 supercell at one k-point, with the atoms held where r²SCAN left them after a search in PBEsol, and corrected for its size", "program": "VASP 6.6.1, with our DFT code for the band gap and the permittivities, and pydefect 0.10.1 for the correction"}, "notes": ["Charges from +1 to −1 were calculated, in a supercell of 72 atoms whose images lie 9.6 Å apart. There, at one mean-value k-point, away from Γ, VASP relaxed eleven defect structures with PBEsol, and then, with r²SCAN, the best at each charge that the defect held. A relaxation stops, often at its first step in the second functional, once it is predicted to gain under 4 meV more in the first or 8 meV in the second, and that gain is counted. One that runs out of steps may have up to 50 meV left. The size correction (after Kumagai and Oba) uses a static permittivity of 9.8 to 13.0 by axis. Of two sites it is on the one that is lowest at a charge of +1, by 0.21 eV in PBEsol. Its other charges were started only there, and on another site its levels may differ.", "Only the nearest neighbours are listed, so longer bonds may be left out.", "The remaining notes are on the crystal's structure and ground state.", "The gap of an oxide of Zn, Cd, In or tetravalent Sn in r²SCAN is often half the real one."], "caution": "Some of these results are doubtful; see the notes after them.", "values": {"host_band_gap_eV": 2.74, "stable_charges": [1, 0], "transition_levels": [{"charges": "+1/0", "above_valence_band_eV": 2.71, "below_conduction_band_eV": 0.02, "kind": "shallow donor"}]}, "structure": {"cell": {"a": 5.754, "b": 4.802, "c": 5.691, "beta": 111.22}, "sites": [["In", "2a", 0, 0, 0], ["Sb", "2d", 0.5, 0, 0.5], ["O", "4e", 0.1712, 0.1714, 0.3686], ["O", "4e", 0.3631, 0.7141, 0.6737]], "relaxed_in": "r²SCAN", "starting_structure": "a calculated one from the Alexandria database"}, "ground_state": {"method": "r²SCAN", "program": "our DFT code", "energy_above_hull_meV_per_atom": 0, "magnetic_order": "none"}, "notes_on_the_results": {"notes": ["VASP then ran HSE06 on two of the defect's structures and on the perfect cell, with the atoms held. Those are the states that were stable in r²SCAN or might become so, and the hybrid hasn't tested any other charge. The valence-band top is the perfect cell's highest level, moved by r²SCAN's step from its k-point to the true top, and the gap of 2.7 eV is HSE06's by our DFT code. These values leave out spin–orbit coupling, which hardly changes the ground state's gap.", "As the Fermi level rises through the gap, the defect's charge goes from +1 to 0. (+1/0) is shallow: no deeper state of its electron was found, and a hydrogen-like model with a calculated band mass of 0.24 free-electron masses binds it by roughly 0.024 eV. No negative state was found to be stable in the gap.", "Counting from the valence-band top, the study from r²SCAN's energies, in the same gap, has (+1/0) shallow, about 0.024 eV from the conduction-band bottom by a hydrogen-like model.", "At a charge of +1, it has 1 Sb at 2.41 Å, 2 In at 2.42 to 2.45 Å and 5 O at 2.77 to 2.89 Å, where O had 1 Sb at 1.95 Å, 2 In at 2.13 Å and 3 O at 2.60 to 2.94 Å, and lies 0.4 Å off the site.", "In HSE06 some of the charge is in a band at a charge of 0, so that state is left out.", "At a charge of −1 the extra electrons spread widely from each of the search's usual starting structures that settled in PBEsol, whose conduction band lies too low. So four distorted starting structures were relaxed again at a k-point where that band lies 0.90 eV higher. None gave a settled structure with those electrons localised in the gap. A DX centre isn't ruled out.", "These further numbers aren't settled. A state at a charge of 0 isn't counted, since some of the charge is in a band. If it is counted, then by HSE06's own states, at +1 and 0, (+1/0) lies 0.68 eV inside the conduction band. The energy of so spread an electron depends on the cell. At its one k-point, the perfect crystal's lowest empty level lies 0.95 eV above the conduction-band bottom, and the electron gains up to 0.15 eV by exchange with itself.", "A shallow level's depth isn't the hybrid's own, since the model takes its mass and permittivity from the study in r²SCAN. HSE06 often makes so wide a gap too narrow, by a few tenths of an eV or, in the widest, by over 2 eV, so levels may lie further from one edge or both than is given, and one just inside the true gap may be missed."], "on_the_method": {"known_error": "Twenty donors' levels were 0.13 eV from measured ones on average, but the eight deeper than 0.1 eV were 0.3 off and the worst 1.2."}}, "run_times": {"this_property": ["Our DFT code, r²SCAN single point (12 atoms, 64 k-points): 11 s on 4 vCPUs (AMD EPYC).", "Our DFT code, HSE06 single point (12 atoms, 64 k-points): 28 s on 16 vCPUs (AMD EPYC).", "Our DFT code, r²SCAN single point with band energies (12 atoms, 126 k-points, bands at 4 k-points): 13 s on 4 vCPUs (AMD EPYC).", "Our DFT code, r²SCAN DFPT Γ-point phonons, permittivity and Born charges with their ground state (12 atoms, 96 k-points, further k-points of its own for the field's response): 83 s on 16 vCPUs (AMD EPYC).", "pydefect, finite-size charge corrections, 11 runs: 2 to 3 s each on 4 vCPUs (AMD EPYC), summing to 23 s.", "Its runs, timed or not, include those on the perfect crystal, and the semilocal search for the defect's structures."]}}